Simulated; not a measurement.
{"formula": "CaScPd2As2", "space_group": "P6_3/mmc", "property": "Bader charges", "method": {"name": "r²SCAN, with Bader's analysis of the density", "program": "our DFT code", "known_error": "In our tests on over 100 crystals, our DFT code's and VASP's mean charges of an element differed by 0.01 e in the median, and by about 0.3 e at most, in perchlorates, where our DFT code's match a calculation with all the electrons."}, "notes": ["A Bader charge is not an oxidation state: in a salt it's usually smaller, and in an alloy it also counts how the atoms share the space.", "Our own script averages the atoms' charges, and gives any maximum of the density on a bond between two like atoms of a non-metal or metalloid to those atoms.", "Electrons between the atoms, as in an electride, count as an atom's unless the density has a maximum there."], "structure": {"cell": {"a": 4.32, "c": 14.191}, "sites": [["Ca", "2b", 0, 0, 0.25], ["Sc", "2a", 0, 0, 0], ["Pd", "4f", "1/3", "2/3", 0.0942], ["As", "4f", "1/3", "2/3", 0.6164]], "relaxed_in": "r²SCAN", "starting_structure": "a calculated one, made by putting other elements into a structure from the Materials Project or the Crystallography Open Database and relaxing it with the learned potential PET-OMat"}, "values": {"mean_charges_e": {"Ca": 1.44, "Sc": 1.64, "Pd": -0.69, "As": -0.85}, "mean_basin_volumes_Å3": {"Ca": 14.0, "Sc": 10.6, "Pd": 21.5, "As": 23.6}}, "ground_state": {"method": "r²SCAN", "program": "our DFT code", "energy_above_hull_meV_per_atom": 48, "magnetic_order": "none"}, "run_times": {"this_property": ["Our DFT code, r²SCAN single point with Bader charges (12 atoms, 576 k-points): 31 s on 4 vCPUs (AMD EPYC)."]}}